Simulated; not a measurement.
{"formula": "Na2ZnSi2S6", "space_group": "Cc", "property": "orbital make-up of the electronic states", "method": {"name": "r²SCAN, with Löwdin's projections of the states", "program": "our DFT code", "known_error": "In our tests on 61 crystals, our DFT code and VASP agreed within 0.05 eV on a centre and 1 point on a share nine times in ten, but another choice of orbitals often changes a share by 10 to 60% of itself, and typically moves a centre by 0.1 eV, or by 0.3 for an early metal's d and 0.7 for a metal's p."}, "notes": ["Our DFT code projects the states on free atoms' orbitals, made orthogonal by Löwdin's method, and our own script averages over energy, so counts and shares are approximate.", "A shell's centre is the mean energy of the middle 80% of its filled states, over all its element's atoms, and its marks are the means around their 10% and 90% points. Its count includes its share of the bonds, so a formally empty shell has one too.", "In our tests against measurement (in arXiv:1505.05245 and arXiv:2007.11150), r²SCAN put the d states of Zn and Cd 1.6 to 3.2 eV too high.", "Energies are from the valence-band top, and states are counted down to −17 eV. A shell may have gaps between its marks, so its centre is a mean and needn't be a level. Weight in a distant band can pull a mark far out, and the centre too.", "The shares of the highest filled and the lowest empty state are means over any states that are degenerate with them. Those within 0.3 eV can differ, since a flatter band nearby can outweigh that state.", "The remaining notes are on the crystal's structure and ground state.", "The gap in r²SCAN is typically 20 to 30% too narrow, by our tests."], "caution": "Some of these results are doubtful; see the notes after them.", "values": {"filled_shells": {"Zn 3d": {"electrons_per_atom": 10.0, "centre_eV": -5.72, "lower_mark_eV": -6.0, "upper_mark_eV": -4.9}, "Si 3p": {"electrons_per_atom": 2.2, "centre_eV": null, "lower_mark_eV": null, "upper_mark_eV": -2.4}, "S 3p": {"electrons_per_atom": 4.8, "centre_eV": -2.11, "lower_mark_eV": -5.3, "upper_mark_eV": -0.4}}, "shares_within_0.3_eV_of_the_valence_band_top_percent": {"S 3p": 95, "Zn 3d": 2, "Si 3p": 1, "the rest": 2}, "shares_within_0.3_eV_of_the_conduction_band_bottom_percent": {"S 3p": 26, "Si 3p": 20, "the rest": 53}, "shares_of_the_highest_filled_state_percent": {"S 3p": 94, "Zn 3d": 2, "Si 3p": 1, "the rest": 3}, "shares_of_the_lowest_empty_state_percent": {"S 3p": 29, "Si 3p": 14, "the rest": 57}}, "structure": {"cell": {"a": 7.268, "b": 12.15, "c": 11.339, "beta": 100.98}, "sites": [["Na", "4a", 0, 0.0073, 0], ["Na", "4a", 0.1123, 0.3, 0.6345], ["Zn", "4a", 0.1676, 0.2439, 0.2922], ["Si", "4a", 0.0407, 0.3599, 0.0178], ["Si", "4a", 0.3714, 0.0236, 0.7666], ["S", "4a", 0.1158, 0.054, 0.2745], ["S", "4a", 0.1165, 0.4316, 0.8584], ["S", "4a", 0.2905, 0.3304, 0.1389], ["S", "4a", 0.3654, 0.2778, 0.4775], ["S", "4a", 0.3745, 0.1883, 0.8167], ["S", "4a", 0.3967, -0.0005, 0.0802]], "relaxed_in": "r²SCAN", "starting_structure": "a guess, made by putting other elements into another crystal's structure, and relaxing or resizing it with learned potentials"}, "ground_state": {"method": "r²SCAN", "program": "our DFT code", "energy_above_hull_meV_per_atom": 3, "magnetic_order": "none"}, "notes_on_the_results": {"notes": ["Part of Si 3p lies far down, among the s bands, which pull its lower mark down to −12.6 eV, and can pull its centre too, which comes out at −6.56 eV, so neither is given as a value.", "The rest of the states lies in shells that aren't named, such as most elements' outer s, or in no orbital, as between the atoms. At the conduction-band bottom it is so large that the named shells are a poor description. Most metals' empty p shells aren't projected on, so their neighbours' counts and shares take in part of that weight."]}, "run_times": {"this_property": ["Our DFT code, r²SCAN single point with density of states (22 atoms, 48 k-points, 405-point k-mesh for the density of states): 2.0 min on 16 vCPUs (Intel Xeon)."]}}